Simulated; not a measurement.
{"formula": "MgCl2", "space_group": "R-3m", "property": "large polarons", "method": {"name": "r²SCAN+rVV10, by Fröhlich's model and Feynman's solution of it, from the band masses, the Born charges and the vibrations at Γ, with the response to a field in r²SCAN", "program": "dft", "known_error": "In our tests on six simple semiconductors and halides, the electrons' coupling lay within 20% of the value that follows from measurements in five (listed by Devreese, arXiv:cond-mat/0004497) and was half of it in CuCl (whose measured phonon we took from memory), and holes, edges of d or f bands and compounds of Pb, Bi or Po weren't tested."}, "notes": ["Masses are in electron masses, at the polar phonons' energy from each band edge, and α is the Fröhlich coupling. The model leaves out short-range forces, which can trap a carrier whatever its α.", "The remaining notes are on the crystal's structure and ground state.", "The gap of a halide in r²SCAN+rVV10 is typically 25 to 35% too narrow, by our tests."], "caution": "Some of these results are doubtful; see the notes after them.", "structure": {"cell": {"a": 3.624, "c": 17.513}, "sites": [["Mg", "3a", 0, 0, 0], ["Cl", "6c", 0, 0, 0.2553]], "relaxed_in": "r²SCAN+rVV10", "starting_structure": "a calculated one from the Materials Project"}, "values": {"electron_frohlich_coupling": 1.75, "electron_polaron_binding_meV": 81, "electron_polaron_mass_m_e": 0.53, "hole_frohlich_coupling": 4.61, "hole_polaron_binding_meV": 225, "hole_polaron_mass_m_e": null, "mean_longitudinal_polar_phonon_meV": 45}, "ground_state": {"method": "r²SCAN+rVV10", "program": "dft", "energy_above_hull_meV_per_atom": 0, "magnetic_order": "none"}, "notes_on_the_results": {"notes": ["ε∞ is 2.76 and ε₀ is 5.18, and 1/ε∞ − 1/ε₀, as a mean over directions, is 0.165. The longitudinal polar modes that screen most lie between 39 and 49 meV.", "Electrons, at Γ: the conductivity mass is 0.38, and α uses ⟨√m⟩² = 0.38. Summed over the polar modes, α is 1.75, and with a mean phonon of 45 meV the length √(ħ/2mω) is 14.9 Å. The polaron is bound by 81.3 meV, and its mass is 0.53.", "Holes, at Γ: the conductivity mass is 1.5, and α uses ⟨√m⟩² = 2.3. Summed over the polar modes, α is 4.61, and with a mean phonon of 46 meV the length √(ħ/2mω) is 6.0 Å. The polaron is bound by 225 meV, and its mass is 33. With the band's anisotropy, the coupling is taken to add to the polaron's mass as α = 7.51 would in a round band. By direction and band, the masses run from about 0.47 to 6.5 or more, so one mass stands for them only roughly. The polaron's mass counts as no value, since at so strong a coupling it rises steeply with any error in α, and the carrier may trap itself."]}, "run_times": {"this_property": ["r²SCAN+rVV10 finite-difference Γ-point phonons with their ground state (3 atoms, 196 k-points): 22 s on 4 vCPUs (Intel Xeon).", "r²SCAN DFPT permittivity and Born charges with their ground state (3 atoms, 196 k-points, further k-points of its own for the field's response): 10 s on 4 vCPUs (AMD EPYC).", "r²SCAN+rVV10 single point with band energies (3 atoms, 196 k-points, bands at 56 k-points): 5 s on 4 vCPUs (Intel Xeon).", "Together these used 2.5 vCPU-minutes."]}}